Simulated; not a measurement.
{"formula": "Pb2Nb2O3(SeO3)4", "space_group": "C2/c", "property": "relaxed structure and ground state", "method": {"name": "PBEsol", "program": "VASP 6.6.1", "in_general": "The crystal is relaxed with density functional theory in VASP, a plane-wave PAW code, using PBEsol, a GGA functional, with spin. DFT starts from a learned potential's guess (PET-MAD or PET-OMat) where that lies near the starting structure, and from the starting structure too where the guess goes far. A few collinear magnetic orders are tried wherever a moment survives, and the relaxation keeps the starting symmetry unless such an order lowers it. All this is at 0 K, for perfectly ordered crystals, without zero-point energy, spin–orbit coupling, a Hubbard U or long-range dispersion forces. VASP gives the energies, forces and stresses, and our own optimiser moves the atoms and the cell, with the stress corrected for the finite cutoff.", "caveats": ["Spin–orbit coupling, which is left out, may narrow this gap. In our tests on 186 insulators with lead, pooled over methods from PBE and r²SCAN to hybrids and G₀W₀, it took 0.3 eV off the gap in the median, and up to 1.4."]}, "structure": {"cell": {"a": 26.695, "b": 7.027, "c": 7.661, "beta": 93.97}, "sites": [["Pb", "8f", 0.2042, 0.1128, 0.3102], ["Nb", "8f", 0.0711, 0.4918, 0.2402], ["Se", "8f", 0.0804, 0.0721, 0.5156], ["Se", "8f", 0.1881, 0.3915, 0.9392], ["O", "4e", 0, 0.4958, 0.25], ["O", "8f", 0.0745, 0.2277, 0.6921], ["O", "8f", 0.0753, 0.2217, 0.3337], ["O", "8f", 0.0759, 0.4288, 0.0124], ["O", "8f", 0.1419, 0.0205, 0.5306], ["O", "8f", 0.1487, 0.4943, 0.2817], ["O", "8f", 0.2178, 0.2331, 0.8141], ["O", "8f", 0.2334, 0.434, 0.4531]], "relaxed_in": "PBEsol", "starting_structure": "a measured one from the Crystallography Open Database", "before_relaxation": {"space_group": "C2/c", "cell": {"a": 26.493, "b": 7.001, "c": 7.686, "beta": 94.5}, "sites": [["Pb", "8f", 0.2024, 0.1119, 0.3125], ["Nb", "8f", 0.071, 0.4913, 0.2371], ["Se", "8f", 0.0787, 0.0733, 0.5139], ["Se", "8f", 0.1888, 0.391, 0.938], ["O", "4e", 0, 0.4969, 0.25], ["O", "8f", 0.074, 0.2281, 0.6875], ["O", "8f", 0.0751, 0.2215, 0.3364], ["O", "8f", 0.0747, 0.4265, 0.0152], ["O", "8f", 0.1396, 0.0171, 0.532], ["O", "8f", 0.1481, 0.4935, 0.2856], ["O", "8f", 0.2171, 0.2339, 0.8131], ["O", "8f", 0.2345, 0.4374, 0.4517]]}}, "values": {"volume_Å3_per_atom": 15.58, "density_g_per_cm3": 5.36, "formation_energy_eV_per_atom": -1.513, "band_gap_eV": 2.63, "least_direct_gap_eV": 2.63, "magnetic_order": "none"}, "measured": ["Measured at an unlisted temperature: a = 26.493 Å, b = 7.001 Å, c = 7.686 Å and β = 94.50° (Li et al., Inorganic Chemistry, 2010; COD 4315915). The relaxed volume is 0.9% larger. In the measured cell, the relaxed fractional coordinates put every atom within 0.07 Å of its measured place."], "notes_on_the_results": {"notes": ["Relaxed Pb₂Nb₂O₃(SeO₃)₄: space group C2/c, 46 atoms in the primitive cell, 15.58 Å³ per atom, 5.36 g/cm³", "Neighbours: Pb has 8 O at 2.40 to 3.06 Å [1 more O at 3.54 Å]. Nb has 6 O at 1.81 to 2.15 Å [NbO₆ octahedron, uneven bonds, angles 82 to 100°]. Se1 and Se2 have 3 O at 1.68 to 1.75 Å [SeO₃ trigonal pyramid]. O1 has 2 Nb at 1.91 Å (178° apart). O2, O3 and O6 have 1 Se at 1.74 to 1.75 Å and 1 Nb at 2.01 to 2.07 Å (Se–O–Nb 131 to 148°). O4 has 2 Nb at 1.81 and 2.15 Å (150° apart). O5 and O7 have 1 Se at 1.68 to 1.70 Å and 2 Pb at 2.46 to 2.78 Å. O8 has 1 Se at 1.72 Å and 3 Pb (1 at 2.40, 1 at 2.60 and 1 at 2.98 Å). The shortest Nb–Nb distance is 3.81 Å.", "Formation energy: −1.513 eV per atom, from fcc Pb (space group Fm-3m), bcc Nb (space group Im-3m), trigonal Se (space group P3_121) and O₂ molecules.", "Magnetism: no moments survive from a start with parallel spins.", "Band gap (PBEsol): 2.63 eV, direct, at a point near k = (0.67, 0.44, 0). The valence bands are as high at a point near k = (0.47, 0.42, −0.15), to within 0.01 eV. Spin–orbit coupling, which is left out, may narrow this gap. In our tests on 186 insulators with lead, pooled over methods from PBE and r²SCAN to hybrids and G₀W₀, it took 0.3 eV off the gap in the median, and up to 1.4. Here k is in the reciprocal axes of the conventional cell."]}, "run_times": {"this_calculation": ["The learned potential PET-MAD, first guess at the structure, which DFT may not use (46 atoms): 17 s on 4 vCPUs (AMD EPYC).", "VASP, PBEsol single point, 2 runs (46 atoms): 2.8 min (9 k-points, spin-polarised, light settings) and 8.7 min (36 k-points) on 32 vCPUs (AMD EPYC).", "The learned potential PET-OMat, finite-difference Hessian to precondition DFT's relaxation (46 atoms): 16 s on 4 vCPUs (AMD EPYC).", "VASP, PBEsol relaxation (46 atoms, 9 k-points, 6 steps): 10 min on 32 vCPUs (AMD EPYC).", "VASP, PBEsol single point with band energies (46 atoms, 15 k-points, bands at 92 k-points): 28 min on 32 vCPUs (AMD EPYC).", "Together these used 27 vCPU-hours."]}}